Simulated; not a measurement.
{"title": "CH₃* + H* → CH₄(g), at two neighbouring atoms of a step's edge (Si–CH₃ and Si–H) on otherwise H-covered Si(001)-2×1 with unrebonded SB steps", "sort": "recombinative desorption", "process": "epitaxy on Si from the vapour, or its doping, pretreatment or contamination", "equation": "CH₃* + H* → CH₄(g)", "surface": "H-covered Si(001)-2×1 with unrebonded SB steps: a strip of the top layer, three dimers long, that repeats every eight surface spacings. The steps cross its dimer rows, and each atom of their edges keeps a dangling bond. Each dangling bond bears H, except at the reacting site. The site is two neighbouring atoms of a step's edge (Si and Si), of which the first bears CH₃ and the second H. In the equation, * marks a group on the surface.", "series": [{"series": "recombinative desorption, as the face changes (reaction: CH₃* + H* → CH₄(g); crystal: Si; cover of the other sites: H)", "what_changes": "the face", "here": "(001)-2×1 with unrebonded SB steps, at two neighbouring atoms of a step's edge (Si–CH₃ and Si–H)"}, {"series": "recombinative desorption, as the reaction changes (crystal: Si; face: (001)-2×1 with unrebonded SB steps; cover of the other sites: H; site: two neighbouring atoms of a step's edge)", "what_changes": "the reaction", "here": "CH₃* + H* → CH₄(g), at two neighbouring atoms of a step's edge (Si–CH₃ and Si–H)"}, {"series": "recombinative desorption, as the site's atoms change (reaction: CH₃* + H* → CH₄(g); crystal: Si; face: (001)-2×1 with unrebonded SB steps; cover of the other sites: H; site: two neighbouring atoms of a step's edge)", "what_changes": "the site's atoms", "here": "at two neighbouring atoms of a step's edge (Si–CH₃ and Si–H)"}], "method": {"slab": "The slab has 7 atomic layers, and was built at the bulk's r²SCAN+rVV10 lattice constants. Its lowest two layers are held, as is the underside's ending of H. The top's reconstruction and cover were chosen, and weren't tested against others. For this record DFT relaxed all but the 128 held atoms of the slab's 307 (Si₂₀₄CH₁₀₂), in a periodic cell of 15.37 by 30.75 Å at 90° (4.73 nm²) that is 25 Å high.", "dft": "Plane-wave PAW DFT in our DFT code, with a cutoff of 510 eV (around which the plane waves fade out), the single k-point (0.25, 0.25), Gaussian smearing of 0.02 eV and a dipole correction. Each gas is one molecule in a box, at the same cutoff. Structures were converged on r²SCAN+rVV10's own forces, to 0.03 eV/Å unless a doubt says otherwise, by our optimiser, in which a learned potential only chooses the next point. Each energy is then a single point with a search for lower electronic states, magnetic ones included. The values in HSE06-D3(BJ), rev-vdW-DF2 and RPBE are such single points on r²SCAN+rVV10's structures, and not those methods' own minima or saddles. RPBE has no dispersion term, so can put a state that dispersion binds, as it does a large adsorbed molecule, far too high.", "search": "Paths were searched with the potential PET-MAD (PET-MAD-S 1.6, learned from r²SCAN without spin), with D3(BJ) added. From 1 choice of reacting atoms it relaxed 95 poses with the bonds half made, tried to climb from 1 of them to saddles, and drove the bonds from 10 other starts, and found 11 paths, repeats included. One of the lowest paths was then tried in DFT. Each saddle has a negative curvature in DFT, and was followed down on both sides. A lower path, or another reaction altogether, may exist.", "clusters": "A value “on a cluster” is the slab's in HSE06-D3(BJ), plus the named method's less HSE06-D3(BJ)'s on CH16Si7, which is cut from each structure around the reacting atoms, with H on its 10 cut bonds. A gas is its own cluster. Those runs are our DFT code's, all-electron and scalar-relativistic, with the functionals in x2c-TZVPPall with added diffuse functions, and with no counterpoise correction. CCSD(T) is on restricted Hartree–Fock orbitals, with a frozen core and frozen natural orbitals, in x2c-TZVPPall, and MP2 adds the step to x2c-QZVPPall with diffuse functions, without extrapolating. Whatever the cluster leaves out, such as most of a molecule's binding by dispersion, stays the hybrid's. As a test of the cut, the change from r²SCAN+rVV10 to HSE06-D3(BJ) in the barrier differs by 0.03 eV between cluster and slab, or 1% of that value.", "zero_point_terms": "They are harmonic, from the vibrations of 14 atoms at and around the reacting bonds, with all the others held. Each is for r²SCAN+rVV10's own states, and needn't suit a method whose value is between others.", "warnings": "The optimiser's points go through the program's interface for dynamics, which can warn of a trajectory's energy whenever the search jumps to an unrelated structure. A real change of electronic state at a given structure shows against its single point, and is then listed as a doubt."}, "known_errors": ["This sort of step missed our check against measurements. Against 6 measured barriers to the desorption of H₂ from Si, Ge and diamond, and of HCl and HBr from Ge, with zero-point terms added and the lowest of our mechanisms for each, r²SCAN+rVV10 was off by 0.33 eV on average (15% of their mean size), and too high in 4. On the same structures the error was 0.34 eV (15%) in HSE06-D3(BJ), 0.43 eV (19%) in rev-vdW-DF2, 0.49 eV (21%) in RPBE. Of 8 differences over 0.3 eV between those cases, r²SCAN+rVV10 had the right sign in 8, and was off by 0.63 eV (39%) on average. Most of the references rest on desorption peaks with an assumed prefactor, and are uncertain by about 15%. The largest misses, on diamond, are each for one mechanism. ", "In 94 random steps of this kind, a second search with two to four times the tries found a path more than 0.1 eV lower, or one with no barrier, in 6, where barriers averaged 1.0 eV. Six slower ones hadn't ended, and neither search can find a mechanism that wasn't among its routes.", "On our structures, mostly of non-metals, VASP's single points repeated 133 of r²SCAN+rVV10's barriers to 0.008 eV on average (1% of their mean size), and 159 reaction energies to 0.012 eV (1%). A finer k-mesh moved such values by under 0.01 eV on average (under 1%), and by 0.17 eV at most.", "Energies are electronic ones, extrapolated to no smearing, with no zero-point, thermal or entropy terms and no spin–orbit coupling. They hold for this slab and coverage, and the slab's size wasn't varied for this case."], "doubts": ["Some of these results are doubtful; see the notes after them."], "reacting_bonds": {"site_and_mechanism": "the two groups join and leave", "bonds_to_form": ["C304–H303"], "bonds_to_break": ["Si27–C304", "Si28–H303"]}, "outcome": "One saddle was found on the path.", "values": [{"quantity": "barrier", "definition": "The energy of the saddle less that of the surface before the step.", "eV": {"r²SCAN+rVV10": 2.99, "CCSD(T) on a cluster": 3.28, "HSE06-D3(BJ)": 2.99, "rev-vdW-DF2": 2.81, "RPBE": 2.87, "ωB97M-V on a cluster": 3.25}, "agreement": "The slab's 3 methods with dispersion span 0.18 eV, or 6% of r²SCAN+rVV10's value.", "zero_point_term_to_add_eV": {"r²SCAN+rVV10": -0.11}}, {"quantity": "reverse barrier", "definition": "The energy of the saddle less that of the path's end.", "eV": {"r²SCAN+rVV10": 1.18, "CCSD(T) on a cluster": null, "HSE06-D3(BJ)": 1.18, "rev-vdW-DF2": 1.0, "RPBE": 1.34, "ωB97M-V on a cluster": null}, "agreement": "The slab's 3 methods with dispersion span 0.18 eV, or 15% of r²SCAN+rVV10's value.", "zero_point_term_to_add_eV": {"r²SCAN+rVV10": -0.13}}, {"quantity": "reaction energy", "definition": "The energy of the products apart less that of the surface before the step. It's negative where the step releases energy. The surface after is the lowest of 3 relaxed forms.", "eV": {"r²SCAN+rVV10": 1.95, "CCSD(T) on a cluster": null, "HSE06-D3(BJ)": 1.99, "rev-vdW-DF2": 1.95, "RPBE": 1.43, "ωB97M-V on a cluster": null}, "agreement": "The slab's 3 methods with dispersion agree on the sign, and span 0.04 eV, or 2% of r²SCAN+rVV10's value. RPBE, without dispersion, has the same sign as r²SCAN+rVV10.", "zero_point_term_to_add_eV": {"r²SCAN+rVV10": 0.0}}, {"quantity": "reaction energy before anything leaves", "definition": "The energy of the path's end less that of the surface before the step.", "eV": {"r²SCAN+rVV10": 1.81, "CCSD(T) on a cluster": null, "HSE06-D3(BJ)": 1.81, "rev-vdW-DF2": 1.81, "RPBE": 1.53, "ωB97M-V on a cluster": null}, "agreement": "The slab's 3 methods with dispersion agree on the sign, and span 0.00 eV, or 0% of r²SCAN+rVV10's value. RPBE, without dispersion, has the same sign as r²SCAN+rVV10.", "zero_point_term_to_add_eV": {"r²SCAN+rVV10": 0.02}}, {"quantity": "desorption energy of what leaves", "definition": "The energy of the products apart less that of the path's end. It includes the surface's relaxation afterwards, and no barrier to it was searched for.", "eV": {"r²SCAN+rVV10": 0.14, "CCSD(T) on a cluster": null, "HSE06-D3(BJ)": 0.18, "rev-vdW-DF2": 0.14, "RPBE": -0.1, "ωB97M-V on a cluster": null}, "agreement": "The slab's 3 methods with dispersion agree on the sign, and span 0.04 eV, or 29% of r²SCAN+rVV10's value. RPBE, without dispersion, has the opposite sign to r²SCAN+rVV10.", "zero_point_term_to_add_eV": {"r²SCAN+rVV10": -0.02}}], "rate_constants": {"about": "log₁₀ of rates in s⁻¹ over one saddle at one site, by harmonic transition-state theory. Each takes its method's energies, and r²SCAN+rVV10's quantum vibrations of the atoms that the zero-point terms cover, with those under 50 cm⁻¹ raised to that. The spread is that of the methods with dispersion. It isn't the whole error, since tunnelling, other paths, anharmonic motion and the other atoms' entropy are left out. None is given where a barrier is too low for the theory, or from a molecule that the method binds by under 3kT. They haven't been checked against measurements, and aren't rates of growth or etching.", "tables": [{"of": "From the surface before the step over the saddle.", "rates": [{"celsius": 400, "log10_per_second": {"r²SCAN+rVV10": -8.8, "CCSD(T) on a cluster": -10.9, "HSE06-D3(BJ)": -8.8, "rev-vdW-DF2": -7.4, "RPBE": -7.9, "ωB97M-V on a cluster": -10.7}, "spread_in_decades": 3.5}, {"celsius": 600, "log10_per_second": {"r²SCAN+rVV10": -3.8, "CCSD(T) on a cluster": -5.4, "HSE06-D3(BJ)": -3.7, "rev-vdW-DF2": -2.7, "RPBE": -3.1, "ωB97M-V on a cluster": -5.3}, "spread_in_decades": 2.7}, {"celsius": 800, "log10_per_second": {"r²SCAN+rVV10": -0.6, "CCSD(T) on a cluster": -2.0, "HSE06-D3(BJ)": -0.6, "rev-vdW-DF2": 0.2, "RPBE": 0.0, "ωB97M-V on a cluster": -1.8}, "spread_in_decades": 2.2}, {"celsius": 1000, "log10_per_second": {"r²SCAN+rVV10": 1.5, "CCSD(T) on a cluster": 0.4, "HSE06-D3(BJ)": 1.6, "rev-vdW-DF2": 2.3, "RPBE": 2.0, "ωB97M-V on a cluster": 0.5}, "spread_in_decades": 1.9}]}]}, "notes": ["CCSD(T) on a cluster gave no energy for the path's end and the surface after the step. A closed shell or a doublet on the cluster can't stand for the slab's spin.", "ωB97M-V on a cluster gave no energy for the path's end and the surface after the step. A closed shell or a doublet on the cluster can't stand for the slab's spin."], "states": {"about": "All of these are r²SCAN+rVV10's, unless a key names another method. An atom's number is its place in the cell, and a bonded neighbour is any atom within about 1.3 times the sum of the covalent radii, which at a saddle can be a mere contact. Energies count from the surface before the step, with any arriving gas far away. An imaginary wavenumber is from DFT's curvature along a direction that the optimiser's model gave, so its size is a lower limit. Stiff vibrations are the harmonic ones above 1300 cm⁻¹, of the atoms around the reacting bonds alone. Bader's charges are left out where their basins were doubtful, and on a slab with covalent bonds between like atoms, where their signs can mislead. Löwdin's are on another scale, and are too positive by the electrons that their orbitals miss, as their mean shows. Atoms' moments are Hirshfeld's. A slab's gap and edges are those of the whole thin slab at its k-points, surface states and underside included, so they aren't the material's own. Those points omit Γ, so they can overstate even the slab's gap, and serve only to compare states. Where a molecule has no bound empty level, its LUMO is a state of its box. The dipole is the whole cell's, and is positive where its positive end is on top.", "in_order": [{"state": "the surface before the step", "is": "a minimum", "energy_eV": 0.0, "lengths_Å": {"C304–H303": 3.87, "Si27–C304": 1.89, "Si28–H303": 1.5}, "stiff_vibrations_per_cm": [1439, 1444, 2131, 2147, 2161, 3020, 3100, 3119], "bonded_neighbours_Å": {"Si27": "C304 1.89, Si3 2.35, Si59 2.35, Si58 2.37", "Si28": "H303 1.50, Si59 2.35, Si4 2.36, Si60 2.37", "H303": "Si28 1.50", "C304": "H307 1.09, H305 1.09, H306 1.09, Si27 1.89"}, "loewdin_charges_e": {"Si27": 0.35, "Si28": 0.13, "H303": -0.06, "C304": -0.72, "mean of all atoms": 0.04}, "gap_eV": {"r²SCAN+rVV10": 1.98, "HSE06-D3(BJ)": 2.43}, "band_edges_from_the_vacuum_eV": {"r²SCAN+rVV10": {"highest_filled": -5.37, "lowest_empty": -3.39}, "HSE06-D3(BJ)": {"highest_filled": -5.63, "lowest_empty": -3.19}}, "dipole_e_Å": 0.5}, {"state": "the path's start", "is": "a minimum", "energy_eV": 0.0, "lengths_Å": {"C304–H303": 3.84, "Si27–C304": 1.89, "Si28–H303": 1.5}}, {"state": "the saddle", "is": "a saddle", "energy_eV": 2.99, "lengths_Å": {"C304–H303": 1.32, "Si27–C304": 2.15, "Si28–H303": 2.0}, "angles_deg": {"Si27–C304–H303": 77, "Si28–H303–C304": 170}, "imaginary_wavenumber_per_cm": 1127, "stiff_vibrations_per_cm": [1369, 1417, 1475, 2141, 2151, 2801, 3034, 3133], "bonded_neighbours_Å": {"Si27": "C304 2.15, Si59 2.31, Si3 2.34, Si58 2.40", "Si28": "Si59 2.32, Si4 2.36, Si60 2.41", "H303": "C304 1.32", "C304": "H305 1.09, H307 1.09, H306 1.12, H303 1.32, Si27 2.15"}, "loewdin_charges_e": {"Si27": 0.31, "Si28": -0.21, "H303": 0.18, "C304": -0.68, "mean of all atoms": 0.04}, "gap_eV": {"r²SCAN+rVV10": 1.64, "HSE06-D3(BJ)": 2.03}, "dipole_e_Å": 0.57}, {"state": "the path's end", "is": "a minimum", "energy_eV": 1.81, "lengths_Å": {"C304–H303": 1.09, "Si27–C304": 3.85, "Si28–H303": 3.45}, "bonded_neighbours_Å": {"Si27": "Si59 2.33, Si3 2.34, Si58 2.35", "Si28": "Si59 2.33, Si4 2.34, Si60 2.35", "H303": "C304 1.09", "C304": "H306 1.09, H307 1.09, H303 1.09, H305 1.09"}, "loewdin_charges_e": {"Si27": 0.01, "Si28": 0.01, "H303": 0.18, "C304": -0.64, "mean of all atoms": 0.04}, "moments_muB": {"cell": 2.0, "Si28": 0.58, "Si27": 0.57}, "gap_eV": {"r²SCAN+rVV10": 1.12, "HSE06-D3(BJ)": 1.46}, "dipole_e_Å": 0.45}, {"state": "the surface after the step", "is": "a minimum", "stiff_vibrations_per_cm": [2157, 2163], "bonded_neighbours_Å": {"Si27": "Si59 2.33, Si3 2.34, Si58 2.35", "Si28": "Si59 2.33, Si4 2.34, Si60 2.35"}, "loewdin_charges_e": {"Si27": 0.01, "Si28": 0.01, "mean of all atoms": 0.04}, "moments_muB": {"cell": -2.0, "Si27": -0.59, "Si28": -0.59}, "gap_eV": {"r²SCAN+rVV10": 1.12, "HSE06-D3(BJ)": 1.45}, "band_edges_from_the_vacuum_eV": {"r²SCAN+rVV10": {"highest_filled": -5.07, "lowest_empty": -3.95}, "HSE06-D3(BJ)": {"highest_filled": -5.26, "lowest_empty": -3.81}}, "dipole_e_Å": 0.43}, {"state": "the leaving gas", "is": "a molecule of CH₄", "lengths_Å": {"C304–H303": 1.09}, "bonded_neighbours_Å": {"H303": "C304 1.09", "C304": "H305 1.09, H307 1.09, H303 1.09, H306 1.09"}, "loewdin_charges_e": {"H303": 0.21, "C304": -0.65, "mean of all atoms": 0.04}, "homo_lumo_gap_eV": {"r²SCAN+rVV10": 9.73, "HSE06-D3(BJ)": 10.18}}]}, "structures": {"about": "Positions in Å of the reacting groups and the atoms that hold them, with the vacuum along +z. The slab is periodic in its plane, so two bonded atoms may be printed a cell apart. The minima and saddles are r²SCAN+rVV10's.", "the path's start": "Si3 8.41 15.45 14.98; Si4 10.82 15.41 14.99; Si27 7.74 13.52 13.83; Si28 11.45 13.49 13.78; Si58 5.78 13.50 12.50; Si59 9.58 13.37 12.37; Si60 13.45 13.48 12.50; H303 11.46 12.28 14.67; C304 7.64 12.15 15.12; H305 7.21 12.56 16.04; H306 7.00 11.33 14.79; H307 8.63 11.74 15.36", "the saddle": "Si3 8.45 15.46 14.97; Si4 10.85 15.36 14.95; Si27 7.93 13.60 13.66; Si28 11.34 13.31 13.90; Si58 5.80 13.42 12.55; Si59 9.74 13.48 12.23; Si60 13.35 13.43 12.58; H303 9.65 12.49 14.58; C304 8.51 12.15 15.14; H305 8.69 12.54 16.14; H306 7.40 12.06 15.08; H307 8.79 11.10 15.06", "the path's end": "Si3 8.40 15.38 15.01; Si4 10.81 15.38 15.01; Si27 7.75 13.52 13.74; Si28 11.46 13.53 13.73; Si58 5.76 13.48 12.50; Si59 9.61 13.37 12.34; Si60 13.46 13.48 12.50; H303 9.48 11.40 15.58; C304 9.47 11.66 16.64; H305 9.99 12.61 16.77; H306 8.44 11.76 16.98; H307 9.98 10.89 17.21"}, "notes_on_the_results": {"doubts": ["A further relaxation, which began with an unpaired electron on each lone dangling bond, lowered the path's end by 0.39 eV in r²SCAN+rVV10, and the values use that form. The way to it wasn't calculated, and any other state with two such bonds may be too high by about as much.", "The total spin changes between the saddle and the path's end. The crossing between the spin states wasn't calculated, and may lie higher or slow the step.", "The program warned of the electronic state or energy of the path's end (changed order).", "The program warned of the electronic state or energy of the surface after the step (changed order)."]}, "run_times": ["relaxations with the learned potential PET-MAD and D3(BJ) (307 atoms): 75 s on 8 vCPUs (AMD EPYC).", "search for the step's paths with the learned potential PET-MAD and D3(BJ) (307 atoms): 4,980 s on 16 vCPUs (AMD EPYC).", "r²SCAN+rVV10 relaxation in our DFT code, with the learned potential PET-MAD choosing the steps, 7 runs (302 to 309 atoms): 286 to 2,090 s each on 16 vCPUs (AMD EPYC, Intel Xeon).", "a run of our DFT code that needed more memory, 12 runs (302 to 307 atoms): 205 to 560 s each on 16 vCPUs (AMD EPYC, Intel Xeon).", "r²SCAN+rVV10 single point in our DFT code, with a search for lower electronic states, 10 runs (302 to 307 atoms): 172 to 1,100 s each on 32 vCPUs (AMD EPYC).", "r²SCAN+rVV10 search for saddles and their ends in our DFT code, with the learned potential PET-MAD choosing the steps (307 atoms): 2,030 s on 16 vCPUs (AMD EPYC).", "r²SCAN+rVV10 relaxation of a molecule in our DFT code, with the learned potential PET-MAD choosing the steps (5 atoms): 20 s on 8 vCPUs (AMD EPYC).", "r²SCAN+rVV10 single point of a molecule in our DFT code, with a search for lower electronic states (5 atoms): 22 s on 8 vCPUs (AMD EPYC).", "rev-vdW-DF2 single point of a molecule in our DFT code, with a search for lower electronic states (5 atoms): 18 s on 8 vCPUs (AMD EPYC).", "RPBE single point of a molecule in our DFT code, with a search for lower electronic states (5 atoms): 11 s on 8 vCPUs (AMD EPYC).", "HSE06-D3(BJ) single point of a molecule in our DFT code, with a search for lower electronic states (5 atoms): 18 s on 8 vCPUs (AMD EPYC).", "rev-vdW-DF2 single point in our DFT code, with a search for lower electronic states (307 atoms): 231 s on 32 vCPUs (Intel Xeon).", "RPBE single point in our DFT code, with a search for lower electronic states (307 atoms): 346 s on 16 vCPUs (Intel Xeon).", "HSE06-D3(BJ) single point in our DFT code, with a search for lower electronic states (307 atoms): 51 s on one H200.", "rev-vdW-DF2 single points on 3 structures in our DFT code, with a search for lower electronic states (307 atoms): 1,484 s on 32 vCPUs (Intel Xeon).", "RPBE single points on 3 structures in our DFT code, with a search for lower electronic states (307 atoms): 1,783 s on 16 vCPUs (AMD EPYC).", "HSE06-D3(BJ) single points on 3 structures in our DFT code, with a search for lower electronic states (307 atoms): 4,132 s on 32 vCPUs (Intel Xeon).", "r²SCAN+rVV10 force constants by finite differences in our DFT code, 4 runs (302 to 307 atoms): 4,663 to 11,041 s each on 16 vCPUs (AMD EPYC, Intel Xeon).", "r²SCAN+rVV10 force constants by finite differences in our DFT code (5 atoms): 84 s on 8 vCPUs (AMD EPYC).", "single points of a molecule or a capped cluster in HSE06-D3(BJ), ωB97M-V, r²SCAN+rVV10, in a triple-zeta basis, in our DFT code, 3 runs (5 to 24 atoms): 7 to 50 s each on 8 vCPUs (Intel Xeon).", "CCSD(T) of a molecule or a capped cluster in a triple-zeta basis, with MP2 in a quadruple-zeta one, in our DFT code, 2 runs (24 atoms): 205 to 275 s each on 16 vCPUs (AMD EPYC, Intel Xeon).", "CCSD(T) of a molecule or a capped cluster in a triple-zeta basis, with MP2 in a quadruple-zeta one, in our DFT code (5 atoms): 7 s on 8 vCPUs (Intel Xeon)."]}